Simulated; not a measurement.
{"formula": "ScZrIrZn", "space_group": "F-43m", "property": "plasma frequency and Fermi velocity", "method": {"name": "r²SCAN", "program": "The DFT code and BoltzTraP2 26.3.1", "known_error": "In our tests on 28 metals, its plasma frequencies missed the measured ones by 13% in the median and were mostly too high, most of all in the magnets Fe and FeSn, at 1.7 and 2.6 times the measured."}, "notes": ["BoltzTraP2 interpolated the bands from 256 irreducible k-points. The sums over the Fermi surface are at 300 K, without spin–orbit coupling. The plasma frequency is Drude's, unscreened. All electrons are taken to have one mean free path λ, which isn't calculated. Correlations that make electrons heavier are left out."], "values": {"plasma_frequency_eV": 2.83, "rms_fermi_velocity_1e5_m_per_s": 3.73, "resistivity_times_mean_free_path_1e-16_ohm_m2": 24.5}, "structure": {"cell": {"a": 6.575}, "sites": [["Sc", "4a", 0, 0, 0], ["Zr", "4b", 0.5, 0.5, 0.5], ["Ir", "4c", 0.25, 0.25, 0.25], ["Zn", "4d", 0.75, 0.75, 0.75]], "relaxed_in": "r²SCAN", "starting_structure": "a calculated one from the Alexandria database"}, "ground_state": {"method": "r²SCAN", "program": "dft", "energy_above_hull_meV_per_atom": 36, "magnetic_order": "none"}, "notes_on_the_results": {"notes": ["On their own k-mesh, these sums have 0.39 states per eV and atom at the Fermi level."]}, "run_times": {"this_property": ["r²SCAN single point with band energies, 5 runs (4 atoms, 9×9×9 k-mesh): from 8 s (bands at 45 k-points) to 19 s (bands at 320 k-points) on 4 vCPUs (AMD EPYC), summing to 63 s.", "BoltzTraP2, band interpolation and Boltzmann transport, 3 runs (4 atoms, 4 bands): from 7 s (45 irreducible k-points) to 9 s (104 irreducible k-points) on 4 vCPUs (AMD EPYC), summing to 23 s.", "Together these used 5.7 vCPU-minutes."]}}